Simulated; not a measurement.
{"formula": "FeAlO3", "space_group": "Pna2_1", "property": "magnetic ordering temperature, exchange couplings and magnons", "method": {"name": "r²SCAN linear response, with a classical Monte Carlo", "program": "The DFT code and UppASD 6.0.2"}, "notes": ["The spins are turned slightly, with all the electrons free to relax, and the energy is mapped on E = −Σ J e·e over pairs of unit vectors, so a positive J favours parallel spins.", "The response leaves out the U with which the crystal was relaxed.", "The Curie–Weiss temperature is much rougher than an ordering temperature, and can have the wrong sign where couplings compete.", "A coupling's neighbours are the number of such pairs that an atom of its first site has, on average.", "With the same couplings, quantum spins S would have mean-field and Curie–Weiss temperatures (S + 1)/S times as large as these classical ones.", "An element's sites are numbered as they come in the structure.", "The remaining notes are on the crystal's structure and ground state.", "In our tests on oxides, the gap in r²SCAN with a U missed measured ones by 0.5 eV on average, and was about as often too wide as too narrow.", "r²SCAN+U can choose the wrong magnetic order, or give one to a crystal that really has none."], "values": {"curie_temperature_K": 330, "mean_field_temperature_K": 788, "curie_weiss_temperature_K": -966, "model_keeps_the_order": true, "magnon_bandwidth_meV": 97, "mean_spins_with_what_they_induce_μB": {"Fe1": 4.76, "Fe2": 4.76}, "chief_couplings": [{"pair": "Fe2–Fe2", "distance_Å": 3.02, "neighbours": 2, "spins": "parallel", "J_meV": -24.3}, {"pair": "Fe1–Fe2", "distance_Å": 3.13, "neighbours": 1, "spins": "opposed", "J_meV": 2.6}, {"pair": "Fe1–Fe2", "distance_Å": 3.3, "neighbours": 1, "spins": "opposed", "J_meV": -64.7}, {"pair": "Fe1–Fe2", "distance_Å": 3.4, "neighbours": 1, "spins": "opposed", "J_meV": -75.0}, {"pair": "Fe1–Fe2", "distance_Å": 3.44, "neighbours": 1, "spins": "opposed", "J_meV": -67.5}, {"pair": "Fe1–Fe2", "distance_Å": 4.53, "neighbours": 1, "spins": "opposed", "J_meV": -16.7}]}, "structure": {"cell": {"a": 4.976, "b": 8.562, "c": 9.287}, "sites": [["Fe", "4a", 0.1662, 0.0317, 0], ["Fe", "4a", 0.1843, 0.3498, 0.2189], ["Al", "4a", 0.1674, 0.345, 0.7964], ["Al", "4a", 0.181, 0.663, 0.9941], ["O", "4a", -0.0007, 0.1751, 0.8555], ["O", "4a", 0.0008, 0.5103, 0.8701], ["O", "4a", 0.0134, 0.8208, 0.8823], ["O", "4a", 0.1466, 0.3334, 0.6041], ["O", "4a", 0.1639, 0.6687, 0.6272], ["O", "4a", 0.1648, 0.0062, 0.5995]], "relaxed_in": "r²SCAN+U (U = 2.5 eV on Fe)", "starting_structure": "a calculated one from the Materials Project"}, "ground_state": {"method": "r²SCAN+U", "program": "dft", "energy_above_hull_meV_per_atom": 21, "magnetic_order": "ferrimagnetic"}, "notes_on_the_results": {"notes": ["In this calculation it is an insulator. The moment on O1 (0.11 μB) counts as induced, and not as a spin. Induced moments are by Hirshfeld's partitioning.", "All of one atom's couplings add up to: Fe1 +226, Fe2 +178 meV. In such a sum each counts as positive where it favours this order. The model fades them out between 7 and 14 Å, and each sum is of the faded ones, though the chief couplings are given whole. In the model, parallel spins lie 226 meV per spin above this order, with the structure held.", "In the model this order is stable against every small turn, so no spiral, canting or other order lies lower.", "The magnons are from linear spin-wave theory without anisotropy, and long waves travel at 26 km/s in the fastest direction and 12 in the slowest.", "The response is on a k-mesh of 54 points, with a smearing of 0.05 eV.", "For Cr, Mn, Fe and Ni, r²SCAN's couplings are usually too strong (judging by Alaei et al., arXiv:2504.15764). Classical spins order too low, which partly hides that in the temperature.", "The remaining notes are on the crystal's structure and ground state.", "Its opposed Fe moments are equal, as in an antiferromagnet, and it counts as ferrimagnetic only because no symmetry relates their sites."]}, "run_times": {"this_property": ["r²SCAN single point (40 atoms, 54 k-points, spin-polarised, light settings): 17 s on 16 vCPUs (AMD EPYC).", "r²SCAN single point with exchange couplings (40 atoms, 54 k-points, spin-polarised): 3.8 min on 16 vCPUs (Intel Xeon).", "UppASD, classical Heisenberg Monte Carlo temperature scan with the model's ground state and spin waves (8 spins and 940 couplings per cell, supercells of some thousands of spins): 2.7 min on 2 vCPUs (AMD EPYC).", "Together these used 71 vCPU-minutes."]}}